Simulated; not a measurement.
{"formula": "Cu2MgSiS4", "space_group": "Pmn2_1", "property": "vacancy", "of": {"defect": "Mg vacancy", "charge": 0}, "method": {"name": "r²SCAN supercell, relaxed in a fixed cell", "program": "dft", "known_error": "In 25 pure metals the vacancy's energy was 0.3 eV from the measured one on average and up to 1.1 eV off, and five vacancies other than O's in compounds with a gap were 0.2 to 1.1 eV too low; no alloy or metallic compound was checked, and of magnetic compounds only two oxides, whose O vacancies were 0.3 and 0.9 eV too high."}, "notes": ["It is in a supercell of 64 atoms that repeats every 11.7 Å.", "In the compound the chemical potential of Mg is at most its element's, and wherever it is lower, the vacancy costs less by as much.", "This functional tends to spread holes that may really be localised, with a distortion and a deep level, and no starting structure was made to localise a single one.", "Only the neutral defect was calculated, though in a crystal with a gap a charged one may cost less.", "The remaining notes are on the crystal's structure and ground state.", "r²SCAN puts Cu's and Ag's filled d levels too high, so such a compound's gap is typically 0.6 to 1.1 eV too narrow, and can close."], "values": {"formation_energy_with_its_atom_put_in_its_element_eV": 3.69, "the_same_with_no_atom_moved_eV": 4.0, "element_as": "hcp Mg (space group P6_3/mmc)", "change_of_net_moment_muB": 0.0}, "structure": {"cell": {"a": 7.543, "b": 6.406, "c": 6.17}, "sites": [["Cu", "4b", 0.2479, 0.1766, 0], ["Mg", "2a", 0, 0.3439, 0.4897], ["Si", "2a", 0, 0.678, 0.9919], ["S", "2a", 0, 0.3587, 0.889], ["S", "2a", 0, 0.6953, 0.3389], ["S", "4b", 0.2284, 0.8379, 0.8691]], "relaxed_in": "r²SCAN", "starting_structure": "a measured one from the Crystallography Open Database"}, "ground_state": {"method": "r²SCAN", "program": "dft", "energy_above_hull_meV_per_atom": 2, "magnetic_order": "none"}, "notes_on_the_results": {"notes": ["Relaxing moves the nearest atoms: 4 S by 0.10 Å inwards on average.", "The crystal's gap in r²SCAN is 2.22 eV, and the vacancy leaves 2.0 holes in the valence band or near it. Electrons or holes crowd the band of so small a cell, and an estimate of that, 0.09 eV, has been taken off the energy.", "A learned potential (PET-OMat) gave DFT its first guess, and found no other low minimum by pushing the atoms around this vacancy. Four further starting structures for DFT had a new bond between two of the vacancy's anions. Those gave no clearly lower form."]}, "run_times": {"this_property": ["The learned potential PET-OMat, relaxations of a supercell with a vacancy (63 atoms, 1 defect position): 26 s on 16 vCPUs (AMD EPYC).", "r²SCAN relaxation in a fixed cell, 6 runs (8 k-points): from 19 s (63 atoms, 5 steps) to 67 s (63 atoms, 9 steps) on 16 vCPUs (AMD EPYC), summing to 4.4 min.", "r²SCAN single point, 12 runs (63 atoms): from 19 s (8 k-points) to 1.7 min (8 k-points, spin-polarised) on 16 vCPUs (AMD EPYC), summing to 13 min.", "r²SCAN single point, 2 runs (16 atoms): 12 s (32 k-points) and 16 s (64 k-points) on 4 vCPUs (AMD EPYC).", "Together these used 4.7 vCPU-hours.", "Its runs, timed or not, include those on the perfect crystal, but not any shared ones behind its element's energy."]}}